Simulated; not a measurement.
{"series": "added O (2 for each (1×1) cell), on bare bcc (110) faces of the class: metal", "what_changes": "the material, and with it the slab's cell and thickness", "about": "These values are gathered from the members' own records, and the series may have further members that aren't given here. A pair of members is compared in the methods that have both. The methods disagree on it if two put it in opposite orders, each by more than any stated margin, and it's otherwise too close to tell if one is within that margin. Signs are counted likewise. A percentage is null where the mean size is within the margin. Agreement between methods doesn't show that they're right.", "quantities": [{"quantity": "the mean energy of 1/2 O₂(g) → O(surface), in eV", "methods_and_checks": ["r²SCAN+rVV10, on the lowest structures that a search on learned potentials and DFT's relaxations found. A mean or a change counts from the starting surface. RPBE and rev-vdW-DF2 are single points on the r²SCAN+rVV10 structures and lattice, and of those only rev-vdW-DF2 has dispersion. The cell keeps the untreated lattice, so a modified layer can be strained. Energies have no zero-point, thermal or spin–orbit terms, and none is a barrier. Against measurements, r²SCAN+rVV10 overbound atoms on metals by a mean 12% of their bonds (28% for halogens), where RPBE erred by 5%, and its shifts of levels were off by 38%. Both missed our marks."], "members": [{"member": "bare Nb(110), at 26.1 per nm²", "note": "Back bonds broken in the cell: 12. Added atoms that lie beneath a neighbour: 12. Atoms other than H, N, O, S and halogens that lie over 1.2 Å from the starting places that they best match: 18 Nb (up to 1.8 Å). With so many moved, another matching of the atoms could give far fewer broken and new bonds. New bonds among the surface's own atoms: 12 Nb–Nb.", "r²SCAN+rVV10": -4.68, "RPBE": -3.79, "rev-vdW-DF2": -4.43}, {"member": "bare Ta(110), at 26.1 per nm²", "note": "Back bonds broken in the cell: 12. Added atoms that lie beneath a neighbour: 12. Atoms other than H, N, O, S and halogens that lie over 1.2 Å from the starting places that they best match: 18 Ta (up to 1.7 Å). With so many moved, another matching of the atoms could give far fewer broken and new bonds. New bonds among the surface's own atoms: 12 Ta–Ta.", "r²SCAN+rVV10": -4.63, "RPBE": -3.72, "rev-vdW-DF2": -4.37}, {"member": "bare W(110), at 28.3 per nm²", "note": "Back bonds broken in the cell: 20. Added atoms that lie beneath a neighbour: 12. Atoms other than H, N, O, S and halogens that lie over 1.2 Å from the starting places that they best match: 4 W (up to 2.7 Å; 4 lifted by over 1.5 Å, and at most 2.6).", "r²SCAN+rVV10": -3.51, "RPBE": -2.9, "rev-vdW-DF2": -3.38}], "agreement": {"margin": 0.03, "all methods": {"on_each_member's_sign": {"agree": 3, "disagree": 0}, "on_each_pair's_order": {"agree": 3, "disagree": 0}}, "RPBE against r²SCAN+rVV10": {"on_each_member's_sign": {"agree": 3, "disagree": 0}, "on_each_pair's_order": {"agree": 3, "disagree": 0}, "mean_difference": 0.803, "mean_absolute_difference_as_percent_of_the_mean_size": 18.8, "mean_absolute_difference_in_changes_between_members_as_percent_of_their_mean_size": 25.6}, "rev-vdW-DF2 against r²SCAN+rVV10": {"on_each_member's_sign": {"agree": 3, "disagree": 0}, "on_each_pair's_order": {"agree": 3, "disagree": 0}, "mean_difference": 0.213, "mean_absolute_difference_as_percent_of_the_mean_size": 5.0, "mean_absolute_difference_in_changes_between_members_as_percent_of_their_mean_size": 11.1}}}, {"quantity": "the change of the work function, in eV", "methods_and_checks": ["r²SCAN+rVV10, on the lowest structures that a search on learned potentials and DFT's relaxations found. A mean or a change counts from the starting surface. RPBE and rev-vdW-DF2 are single points on the r²SCAN+rVV10 structures and lattice, and of those only rev-vdW-DF2 has dispersion. The cell keeps the untreated lattice, so a modified layer can be strained. Energies have no zero-point, thermal or spin–orbit terms, and none is a barrier. Against measurements, r²SCAN+rVV10 overbound atoms on metals by a mean 12% of their bonds (28% for halogens), where RPBE erred by 5%, and its shifts of levels were off by 38%. Both missed our marks. A rebuilt layer's shift of levels depends on the structure that its search ended in, which all the methods share. In 76 such layers a second search moved it by a mean 22% (0.24 eV) in r²SCAN+rVV10, and by up to 2 eV, with a change of sign. It moved 78 plain overlayers' shifts by a mean 4%, and seven of those by 0.05 to 0.5 eV."], "members": [{"member": "bare Nb(110), at 26.1 per nm²", "r²SCAN+rVV10": 0.04, "RPBE": 0.06, "rev-vdW-DF2": 0.18}, {"member": "bare Ta(110), at 26.1 per nm²", "r²SCAN+rVV10": -0.49, "RPBE": -0.48, "rev-vdW-DF2": -0.29}, {"member": "bare W(110), at 28.3 per nm²", "r²SCAN+rVV10": 2.01, "RPBE": 1.91, "rev-vdW-DF2": 1.93}], "agreement": {"margin": 0.03, "all methods": {"on_each_member's_sign": {"agree": 3, "disagree": 0}, "on_each_pair's_order": {"agree": 3, "disagree": 0}}, "RPBE against r²SCAN+rVV10": {"on_each_member's_sign": {"agree": 3, "disagree": 0}, "on_each_pair's_order": {"agree": 3, "disagree": 0}, "mean_difference": -0.0233, "mean_absolute_difference_as_percent_of_the_mean_size": 5.1, "mean_absolute_difference_in_changes_between_members_as_percent_of_their_mean_size": 4.8}, "rev-vdW-DF2 against r²SCAN+rVV10": {"on_each_member's_sign": {"agree": 3, "disagree": 0}, "on_each_pair's_order": {"agree": 3, "disagree": 0}, "mean_difference": 0.0867, "mean_absolute_difference_as_percent_of_the_mean_size": 16.5, "mean_absolute_difference_in_changes_between_members_as_percent_of_their_mean_size": 11.2}}}]}